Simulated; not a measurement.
{"formula": "Cu2MnGeTe4", "space_group": "I-42m", "property": "piezoelectric response", "method": {"name": "r²SCAN+U+rVV10 (U = 1.7 eV on Mn), from the Berry phases and stresses of strained cells, the Born charges and the vibrations at Γ, at 0 K, with those charges from Berry phases, and with the electronic permittivity in PBEsol+U (U = 3.9 eV on Mn), in its magnetic order and averaged over that order's domains", "program": "dft", "known_error": "In our tests of r²SCAN on three crystals like wurtzite, d₃₃ was 2 to 20% from the measured one, and a soft crystal's coefficients, or those whose electrons' and atoms' parts largely cancel, can be much further off; none of those tests was on a magnet or was in r²SCAN+U+rVV10."}, "notes": ["The coefficients are the independent ones of one structural domain, in Voigt's notation, with x along a and y in the plane of a and b. e is for a held strain, and d for a free crystal. Both change sign in the inverted crystal.", "The values leave out spin–orbit coupling.", "The remaining notes are on the crystal's structure and ground state.", "The ground state's band edges weren't searched for again with spin–orbit coupling, so its gap with that may be too wide. The ground state's two gaps alone don't show whether spin–orbit coupling has inverted the bands.", "r²SCAN+rVV10 can choose the wrong magnetic order, or give one to a crystal that really has none."], "caution": "Some of these results are doubtful; see the notes after them.", "values": {"largest_longitudinal_e_C_per_m2": null, "largest_longitudinal_d_pC_per_N": null, "largest_shear_d_pC_per_N": null, "size_of_hydrostatic_d_pC_per_N": null, "largest_longitudinal_g_mV_m_per_N": null, "largest_thickness_coupling_k2_percent": null, "largest_shear_thickness_coupling_k2_percent": null, "largest_clamped_film_e31f_C_per_m2": null, "largest_harvesting_figure_GPa": null, "e_C_per_m2": null, "d_pC_per_N": null}, "structure": {"cell": {"a": 6.079, "c": 11.873}, "sites": [["Cu", "4d", 0, 0.5, 0.25], ["Mn", "2a", 0, 0, 0], ["Ge", "2b", 0, 0, 0.5], ["Te", "8i", 0.2433, 0.2433, 0.3658]], "relaxed_in": "r²SCAN+rVV10", "starting_structure": "a calculated one from the Materials Project"}, "ground_state": {"method": "r²SCAN+rVV10", "program": "dft", "energy_above_hull_meV_per_atom": 26, "magnetic_order": "antiferromagnetic"}, "notes_on_the_results": {"notes": ["In r²SCAN+rVV10 the gap is under 0.3 eV, so the crystal was relaxed again in r²SCAN+U+rVV10, with a U of 1.7 eV on Mn. These results are for that crystal, and the structure that is given is the one from which it began. The new cell is 0.8% larger, and its gap on the k-mesh is 0.36 eV.", "The numbers that follow are only as calculated, and are too unsure to count as results. In PBEsol+U the least direct gap is only 0.11 eV, under our limit of 0.3 eV, below which the response to a field may not be converged. The response to a field didn't converge with the k-points. The DFT code puts the error of ε∞ at 11.", "Perturbation theory here doesn't take r²SCAN with spin, so the electronic permittivity, on which k² and g rest in part, is PBEsol+U's. HSE06 gave no electronic permittivity. The response to a field didn't converge with the k-points of our usual mesh, and no finer one was run. So PBEsol stood in for HSE06, with a U of 3.9 eV on Mn. In our tests PBEsol+U's value was 8 to 34% above HSE06's in seven magnets, and 81% in one with a narrow gap, so it doesn't compare well with another crystal's in HSE06.", "Piezoelectric stress coefficients, with x along a and y in the plane of a and b: e₁₄ = 0.08 and e₃₆ = 0.07 C/m². Strain coefficients, for a free crystal, as calculated but too unsure to count: d₁₄ = 2.7 and d₃₆ = 2.5 pC/N.", "Elastic constants, with the atoms free and no field: C₁₁ = 72.1, C₁₂ = 46.5, C₁₃ = 44.4, C₃₃ = 71.1, C₄₄ = 28.5 and C₆₆ = 30.3 GPa.", "The longitudinal e is largest in size along (x, y, z) = (0.58, 0.58, 0.58), at +0.09 C/m². Of that, +0.60 comes from the electrons with the atoms held, and −0.51 from the atoms' shifts.", "A plate's most nearly longitudinal thickness vibration has a coupling k² of under 0.1%, however the plate is cut. A shear thickness vibration's k² is up to 0.1%, with the normal along the lattice's [110]. Its motion is along (x, y, z) = (0.00, 0.00, 1.00), with an e of 0.08 C/m² in size and a stiffness at zero field of 28.5 GPa. The static permittivity along that normal is 18.9.", "In a film that its substrate holds in the plane, the transverse coefficient e₃₁,f, which is the charge on its faces for a stretch in the plane, is up to 0.08 C/m² in size, with the film's normal along (x, y, z) = (0.58, 0.58, 0.57). With that normal, e₃₁,f is −0.08 C/m² for any stretch in the plane. Of the −0.08, −0.55 comes from the electrons with the atoms held, and +0.47 from the atoms' shifts. The harvesting figure e₃₁,f²/ε is under 0.1 GPa.", "In size, the largest longitudinal d is 1.5 pC/N, along (x, y, z) = (0.58, 0.58, 0.58). The largest voltage coefficient g of a plate with electrodes on its faces, which is d over the free crystal's permittivity, both along its normal, is 8.4 mV m/N, along (x, y, z) = (0.59, 0.59, 0.56). The largest shear coefficient of any cut is 2.7 pC/N in size, with the field along a, and the shear in the plane normal to the field. The crystal isn't polar, so an equal pressure on all sides gives no polarisation.", "No total e here reaches 0.1 C/m², and two programs' values can differ by 0.02 C/m², so e and the figures that follow from it are rough.", "A run warned that its k-mesh is coarse for the Berry phase, since the states at two neighbouring points overlap by only 0.74. So e and the figures that follow from it may be off, by an amount that we haven't tested.", "A comparison in PBEsol, with a U of 3.9 eV on Mn, without dispersion forces, on the crystal relaxed again, gave no result. In PBEsol+U the gap is only 0.09 eV, under our limit of 0.1 eV, below which the response to a field may not be converged. That relaxation, and any run in PBEsol with phonons or Berry phases, count in this record's times, but not in its values.", "The remaining notes are on the crystal's structure and ground state.", "Calculated moments can open a gap as narrow as this crystal's in one that is really a metal, as r²SCAN's do in TaSe₂, though a real gap may also be wider."]}, "run_times": {"this_property": ["r²SCAN+U+rVV10 single point, 4 runs (16 atoms, spin-polarised): from 10 s (24 k-points) to 35 s (120 k-points) on 16 vCPUs (AMD EPYC), summing to 83 s.", "r²SCAN+U+rVV10 single point, 2 runs (16 atoms, 15 k-points, spin-polarised, light settings): 17 to 21 s each on 4 vCPUs (AMD EPYC).", "r²SCAN+U+rVV10 search for the lowest filling of the orbitals, 2 runs (16 atoms, 9 k-points, spin-polarised, light settings): 35 to 50 s each on 4 vCPUs (AMD EPYC).", "r²SCAN+U+rVV10 relaxation (16 atoms, 60 k-points, spin-polarised, 5 steps): 30 s on 16 vCPUs (AMD EPYC).", "r²SCAN+U+rVV10 single point with band energies, 2 runs (16 atoms, 98 k-points, spin-polarised): 42 s (bands at 12 k-points) and 84 s (bands at 102 k-points) on 16 vCPUs (AMD EPYC).", "r²SCAN+U+rVV10 finite-difference Γ-point phonons with their ground state (16 atoms, 98 k-points, spin-polarised): 27 min on 16 vCPUs (AMD EPYC).", "r²SCAN+U+rVV10 single point with Berry-phase polarisation, 34 runs (16 atoms, spin-polarised): from 1.7 min (6×6×6 k-mesh) to 5.9 min (8×8×8 k-mesh) on 16 vCPUs (AMD EPYC), summing to 98 min.", "HSE06 single point (16 atoms, 25 k-points, spin-polarised): 16 min on 16 vCPUs (AMD EPYC).", "HSE06 DFPT permittivity and Born charges with their ground state (16 atoms, 25 k-points, spin-polarised): 82 min on 32 vCPUs (AMD EPYC).", "PBEsol+U single point, 6 runs (16 atoms, spin-polarised): from 13 s (15 k-points, light settings) to 33 s (24 k-points) on 4 vCPUs (AMD EPYC), summing to 1.8 min.", "PBEsol+U single point, 2 runs (16 atoms, spin-polarised): 23 s (98 k-points) and 48 s (240 k-points) on 16 vCPUs (AMD EPYC).", "PBEsol+U search for the lowest filling of the orbitals, 3 runs (16 atoms, 9 k-points, spin-polarised, light settings): 18 to 19 s each on 4 vCPUs (AMD EPYC), summing to 55 s.", "PBEsol+U single point with band energies, 5 runs (16 atoms, spin-polarised): from 21 s (98 k-points, bands at 5 k-points) to 2.1 min (240 k-points, bands at 154 k-points) on 16 vCPUs (AMD EPYC), summing to 5.2 min.", "PBEsol+U DFPT permittivity and Born charges with their ground state, 2 runs (16 atoms, spin-polarised): 54 min (98 k-points) and 2.5 h (400 k-points) on 32 vCPUs (Intel Xeon).", "PBEsol+U relaxation, 2 runs (16 atoms, spin-polarised): 25 s (98 k-points, 2 steps) and 28 s (60 k-points, 5 steps) on 16 vCPUs (AMD EPYC).", "Together these used 194 vCPU-hours."]}}